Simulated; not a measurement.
{"formula": "PaHSI", "space_group": "R3m", "property": "band gap", "method": {"name": "HSE06, without phonons or spin–orbit coupling", "program": "dft", "known_error": "We have no test on such magnets, and in our tests on four magnetic dioxides of actinides HSE06 missed the measured gap by 0.3 eV on average."}, "notes": ["The least direct gap is taken within one spin.", "HSE06's band edges were sought on its k-mesh, at points where the ground state's bands lie at or near their edges, and where its own levels pointed to a narrower gap. So a place that symmetry doesn't fix is usually taken from those bands, and is only rough.", "HSE06 with spin–orbit coupling isn't set up here for magnets.", "Spin–orbit coupling, which is left out, splits a partly filled f shell, and may change this gap markedly.", "Coordinates of k are in the reciprocal axes of the conventional cell.", "The remaining notes are on the crystal's structure and ground state.", "Few compounds of Pa have been made, so a missing competing phase is likelier than usual.", "A partly filled 5f shell has several states in r²SCAN, and a calculation can end in one that is up to 0.1 eV per atom above the lowest, with another gap and another ranking of the magnetic orders.", "r²SCAN puts the filled 5f levels of protactinium too high and the empty ones too low, which can close a gap, and then makes its magnetic order unreliable.", "r²SCAN+rVV10 can give a metal moments that are too large, or that the real one lacks, and can choose the wrong order."], "caution": "Some of these results are doubtful; see the notes after them.", "structure": {"cell": {"a": 3.944, "c": 20.947}, "sites": [["Pa", "3a", 0, 0, 0], ["H", "3a", 0, 0, 0.3427], ["S", "3a", 0, 0, 0.5944], ["I", "3a", 0, 0, 0.7744]], "relaxed_in": "r²SCAN+rVV10", "starting_structure": "a calculated one from the Alexandria database"}, "values": {"band_gap_eV": 2.23, "gap_type": "indirect", "valence_top_at": "zone-boundary point k = (0, 0, 1.5)", "conduction_bottom_at": "near k = (0.09, 0.23, 0.3)", "least_direct_gap_eV": 2.32, "least_direct_gap_at": "near k = (0.09, 0.18, 0.14)", "band_gap_with_spin_orbit_eV": null, "sizes_of_the_largest_moments_within_atomic_spheres_μB": {"Pa": 0.78}}, "ground_state": {"method": "r²SCAN+rVV10", "program": "dft", "energy_above_hull_meV_per_atom": 13, "band_gap_eV": 0.0, "band_gap_with_spin_orbit_eV": 0.0, "magnetic_order": "ferromagnetic", "kind_of_order_is_decided_in_this_method": false}, "notes_on_the_results": {"notes": ["Both edges belong to the majority spin.", "HSE06's state is the lower of two that were found with the d or f orbitals filled differently, by 13 meV per atom.", "The structure was relaxed as a metal's, since r²SCAN+rVV10 leaves it no gap.", "The remaining notes are on the crystal's structure and ground state.", "The ground state's moments on protactinium are the spins alone, without the orbital moments that spin–orbit coupling brings. The real moments on protactinium, and their order, may be quite different, or they may vanish.", "The magnetic order is undecided, since the lowest states are too close to rank with confidence.", "Spin–orbit coupling takes the ground state's density of states at the Fermi level from 0.44 to 0.60 per eV per atom. So large a change may come from a sharp peak, and is then unreliable."]}, "run_times": {"this_property": ["HSE06 single point with band energies, 4 runs (4 atoms, 196 k-points, spin-polarised): from 1.9 min (bands at 3 k-points) to 5.9 min (bands at 14 k-points) on 16 vCPUs (Intel Xeon), summing to 16 min.", "PBEsol+U single point, 2 runs (4 atoms, 32 k-points, spin-polarised): 5 s each on 4 vCPUs (Intel Xeon).", "PBEsol+U search for the lowest filling of the orbitals (4 atoms, 32 k-points, spin-polarised, light settings): 16 s on 4 vCPUs (Intel Xeon).", "Together these used 4.2 vCPU-hours."]}}